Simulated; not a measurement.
{"formula": "Na4BeP2", "space_group": "R-3m", "property": "spin–orbit splittings at the band edges", "method": {"name": "r²SCAN with spin–orbit coupling", "program": "dft", "known_error": "In our tests on 11 semiconductors with no atom heavier than tellurium, r²SCAN's split-off energies were typically 5% under the measured ones (in Carrier and Wei, arXiv:cond-mat/0403409), while its gaps are usually too narrow, and its spin splittings have had only one test against measurement (Sakano et al., arXiv:1205.3005)."}, "notes": ["The bands, and so the gap, were made self-consistent with spin–orbit coupling, with no atom moved.", "The crystal has an inversion, which with time reversal keeps every level twofold, so no band's spins are split.", "Coordinates of k are in the reciprocal axes of the conventional cell.", "The remaining notes are on the crystal's structure and ground state.", "The gap in r²SCAN is typically 20 to 30% too narrow, by our tests."], "values": {"r²SCAN_gap_without_the_coupling_eV": 1.49, "r²SCAN_gap_with_the_coupling_eV": 1.47, "valence_top_at": "zone-boundary point k = (0, 0, 1.5)", "conduction_bottom_at": "Γ", "valence_spin_splitting_meV": 0, "valence_spin_splitting_coefficient_α_eV_Å": 0, "conduction_spin_splitting_meV": 0, "conduction_spin_splitting_coefficient_α_eV_Å": 0}, "structure": {"cell": {"a": 4.922, "c": 23.305}, "sites": [["Na", "6c", 0, 0, 0.2087], ["Na", "6c", 0, 0, 0.3879], ["Be", "3a", 0, 0, 0], ["P", "6c", 0, 0, 0.0848]], "relaxed_in": "r²SCAN", "starting_structure": "a calculated one, made by putting other elements into a structure from the Materials Project or the Crystallography Open Database and relaxing it with the learned potential PET-OMat"}, "ground_state": {"method": "r²SCAN", "program": "dft", "energy_above_hull_meV_per_atom": 9, "magnetic_order": "none"}, "notes_on_the_results": {"notes": ["Without the coupling, neither edge is a threefold level that lies clear of the other bands, so no split-off energy is given."]}, "run_times": {"this_property": ["r²SCAN+SOC single point with band energies (7 atoms, 64 k-points, with a search for the band edges over many further k-points): 15 s on 16 vCPUs (Intel Xeon)."]}}